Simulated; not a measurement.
{"material": "amorphous SiO₂/largely crystalline HfO₂ with an oxide layer of 75% Sr and 25% Mo", "family": "dipole layers between amorphous silica and largely crystalline hafnia", "design": {"dopant": "Sr", "codopant": "Mo", "share": 25}, "added_cations_1e14_per_cm2": {"Mo": 1.81, "Sr": 5.44}, "method": "Learned potentials made this structure. NEP89 quenched the two films, and PET-MAD relaxed them, and then, with every mass set to 25 u, melted the middle of the stack at 5000 K, held it at 3200 K for 4.5 ps, cooled it to 1400 K in 9 ps and then to 100 K, and relaxed it. r²SCAN at 500 eV (PAW, Γ point, dipole correction) then relaxed it for up to 12 steps, towards 0.12 eV/Å. Atoms tagged 0 stayed where the potentials put them, and those tagged 2 moved as one body. The undoped stacks' and crystalline oxides' values were calculated beforehand in the DFT code, with the same PAW files. A threshold shift is the vacuum step of a blank, which is the same stack with a layer of HfO₂, less this stack's.", "check_against_measurements": "This method missed its check: for six elements, differences between mean shifts were 0.32 V off, where 0.25 was allowed and predicting no change gives 0.44. That supports a large change's direction, and not its size. The other quantities are unchecked. No measured shift was compared for Mo. Measured with Sr alone, in other stacks: the most negative of five caps of unknown dose (Kirsch et al., Applied Physics Letters, 2008), whose shifts were 0.25 to 0.6 V in size (Sivasubramani et al., VLSI Symposium 2007).", "limits": "There is no silicon channel, gate metal or fixed charge, and the layer was put at the interface by hand. The potentials have no explicit long-range electrostatics. PET-MAD's energies favour large dipoles more than r²SCAN's do, so it probably exaggerates differences between layers. The slab's free faces can set its gap. The melt's height is fixed by an assumed volume for each oxide, which the added thickness mostly repeats.", "note": "This is one small glass. Its step scatters from glass to glass by 0.6 to 1.2 V, depending on the layer, so only the mean of many is a prediction. A state's shares are as the DFT code divides it among the atoms, and another division would give other shares.", "zero_of_the_shifts": "The blank only adds HfO₂ to HfO₂, which should shift nothing, yet its vacuum step lies 0.26 ± 0.05 V from that of the stack with no layer, for an unknown cause. So the zero of these shifts is unsure by about that much, and those from the blank were mostly more negative than the measured ones.", "threshold_shift_of_all_cells_V": {"mean": -0.851, "standard_error": 0.081, "cells": 127, "mean_from_the_stack_with_no_layer": -0.588}, "r2SCAN": {"vacuum_step_hafnia_less_silica_eV": -0.664, "slab_gap_eV": 3.164, "highest_filled_state_shares": {"O": 0.96, "Si": 0.0, "Hf": 0.04, "Sr": 0.0, "Mo": 0.0}, "lowest_empty_state_shares": {"O": 0.42, "Si": 0.0, "Hf": 0.02, "Sr": 0.02, "Mo": 0.54}, "threshold_shift_V": -1.197, "largest_force_left_eV_per_angstrom": 0.304, "dopants": {"Mo": {"effective_coordination_number": 3.97, "oxygen_bond_angstrom": 1.76, "share_of_its_oxygens_on_Si": 0.0, "share_of_its_oxygens_on_Hf": 0.38}, "Sr": {"effective_coordination_number": 5.55, "oxygen_bond_angstrom": 2.564, "share_of_its_oxygens_on_Si": 0.48, "share_of_its_oxygens_on_Hf": 0.41}}, "Si_O_Si_bridges": 43, "oxygens_on_one_Si": 10, "O_O_bonds": 0}, "structure_from_the_learned_potentials": {"cell_angstrom": [10.5, 10.5, 29.0], "elements": "O O O O Si O Si O O O O O Si O O Si Si Si O Si Si O O O Si O Si O O Si O O O Si O O O O O Si Si O O Si O O O O O Si Si O O O O O O Si Si O Si O O O Si Si O O Si O O Si O Hf Hf O O O O O O O O O O O O Hf O O Hf Hf O O O Hf Hf O O Hf O Hf Hf O Hf Hf Hf Hf O O Hf O Hf O O O O O O O O O O Hf O O O O Hf Hf Hf Hf O O O O Hf O Hf O O Hf O O O O O Sr Mo Sr O O O Sr Sr O O O O O Sr O Mo Sr", "tags": "01001111001000010100011011110001001000001110110010001011111100011010110121211222221112211222122211121112112111222212111121112122211212222221211111111111111111111111", "positions_angstrom": [[7.958, 3.794, 7.397], [6.168, 8.576, 9.798], [5.118, 6.359, 5.096], [9.864, 5.05, 5.846], [2.877, 9.728, 9.28], [0.837, 2.852, 9.563], [3.198, 4.763, 10.604], [7.76, 0.653, 9.824], [9.252, 0.925, 7.548], [0.346, 1.408, 5.415], [4.728, 4.45, 11.185], [6.62, 9.999, 7.41], [1.799, 3.466, 8.359], [5.679, 4.941, 7.185], [5.818, 0.955, 5.238], [10.493, 7.502, 13.362], [1.825, 1.175, 6.092], [5.791, 8.28, 11.372], [1.164, 7.209, 6.303], [4.845, 2.131, 5.788], [5.746, 4.946, 5.553], [6.485, 3.877, 9.423], [6.391, 2.473, 11.509], [1.703, 10.051, 6.098], [0.93, 1.339, 10.239], [4.784, 7.119, 11.65], [8.083, 6.554, 11.667], [7.235, 5.157, 11.708], [5.318, 7.782, 7.426], [0.31, 5.913, 6.877], [3.46, 8.271, 5.752], [2.367, 4.151, 11.807], [8.858, 8.914, 8.577], [5.643, 9.071, 8.36], [2.668, 8.865, 10.65], [2.117, 8.838, 8.177], [7.311, 4.863, 5.088], [4.976, 3.59, 5.036], [1.847, 2.175, 7.38], [2.095, 8.552, 6.578], [9.521, 7.537, 9.154], [9.942, 9.012, 13.179], [8.933, 2.743, 10.982], [9.296, 1.217, 5.918], [9.41, 6.41, 12.655], [3.151, 3.896, 9.185], [4.357, 10.012, 8.677], [9.771, 6.56, 7.903], [8.521, 6.73, 10.131], [6.4, 3.652, 7.869], [5.002, 7.804, 5.826], [8.697, 2.614, 5.342], [0.377, 7.719, 10.034], [8.28, 0.032, 5.369], [10.336, 0.254, 9.771], [8.075, 0.68, 12.48], [2.591, 6.239, 10.26], [8.972, 0.055, 8.896], [7.86, 1.62, 11.19], [1.395, 7.308, 12.433], [6.719, 10.214, 5.773], [3.318, 1.574, 5.515], [5.481, 2.404, 7.298], [1.198, 1.431, 11.81], [4.906, 9.832, 13.678], [8.514, 4.124, 5.9], [2.383, 0.727, 9.65], [6.064, 8.851, 5.148], [6.296, 4.044, 10.99], [7.256, 7.879, 12.119], [1.253, 4.799, 7.61], [1.767, 7.515, 10.827], [6.314, 2.399, 22.14], [0.903, 9.401, 19.589], [7.779, 2.396, 23.533], [8.47, 8.906, 15.839], [2.728, 1.672, 16.043], [1.061, 5.899, 22.143], [1.061, 9.403, 22.14], [1.064, 2.402, 22.15], [9.037, 9.412, 21.942], [3.825, 7.653, 23.899], [7.237, 2.611, 19.393], [6.331, 10.104, 14.476], [2.61, 0.203, 19.669], [6.631, 4.144, 23.962], [3.788, 9.413, 21.944], [9.19, 0.475, 17.084], [5.279, 9.694, 18.152], [3.823, 4.151, 23.91], [5.201, 7.647, 22.433], [7.784, 5.896, 23.532], [8.311, 0.306, 18.988], [1.386, 7.652, 23.952], [9.039, 2.4, 21.951], [5.195, 0.649, 22.432], [5.99, 4.231, 18.716], [7.36, 5.316, 19.512], [6.556, 3.997, 16.706], [10.445, 0.652, 22.435], [5.138, 0.667, 20.321], [8.385, 10.038, 14.051], [0.808, 4.165, 18.476], [6.636, 7.647, 23.958], [3.661, 6.149, 19.775], [6.414, 0.857, 18.599], [7.784, 9.401, 23.529], [4.147, 9.346, 19.774], [9.974, 4.067, 20.069], [5.02, 7.631, 20.362], [2.533, 5.899, 23.529], [6.311, 9.398, 22.143], [2.532, 2.4, 23.537], [9.071, 4.151, 23.906], [9.63, 0.681, 15.086], [1.379, 0.649, 23.961], [8.611, 5.926, 15.737], [2.587, 8.09, 19.382], [10.366, 7.781, 20.294], [7.245, 0.951, 16.747], [9.07, 0.648, 23.907], [10.494, 0.618, 20.332], [4.624, 4.097, 20.25], [9.045, 6.281, 19.597], [6.628, 0.649, 23.958], [0.055, 9.356, 17.704], [3.821, 0.652, 23.906], [1.383, 4.153, 23.964], [10.448, 7.652, 22.43], [9.141, 2.107, 19.802], [9.676, 7.532, 16.754], [10.447, 4.148, 22.438], [1.947, 5.326, 19.484], [9.038, 5.902, 21.946], [9.075, 7.653, 23.899], [3.791, 5.897, 21.946], [2.532, 9.404, 23.527], [3.788, 2.404, 21.951], [5.196, 4.145, 22.437], [4.902, 2.299, 18.202], [6.312, 5.895, 22.147], [3.59, 2.131, 19.795], [8.294, 7.537, 18.195], [9.89, 2.216, 17.885], [7.439, 3.747, 14.132], [5.952, 6.143, 14.865], [1.086, 2.874, 14.202], [6.123, 8.208, 16.477], [2.314, 3.234, 15.404], [0.023, 3.796, 12.206], [3.999, 0.697, 13.702], [2.018, 2.694, 18.907], [10.224, 5.915, 17.978], [5.448, 1.943, 15.443], [3.805, 1.871, 11.615], [1.629, 4.395, 16.564], [5.307, 9.689, 12.066], [0.325, 7.251, 14.908], [3.805, 3.88, 14.671], [4.765, 5.779, 18.189], [3.794, 6.349, 13.583], [4.212, 8.585, 14.404], [7.187, 4.966, 15.328], [1.37, 0.301, 13.98]]}, "structure_after_r2SCAN": {"cell_angstrom": [10.5, 10.5, 29.0], "elements": "O O O O Si O Si O O O O O Si O O Si Si Si O Si Si O O O Si O Si O O Si O O O Si O O O O O Si Si O O Si O O O O O Si Si O O O O O O Si Si O Si O O O Si Si O O Si O O Si O Hf Hf O O O O O O O O O O O O Hf O O Hf Hf O O O Hf Hf O O Hf O Hf Hf O Hf Hf Hf Hf O O Hf O Hf O O O O O O O O O O Hf O O O O Hf Hf Hf Hf O O O O Hf O Hf O O Hf O O O O O Sr Mo Sr O O O Sr Sr O O O O O Sr O Mo Sr", "tags": "01001111001000010100011011110001001000001110110010001011111100011010110121211222221112211222122211121112112111222212111121112122211212222221211111111111111111111111", "positions_angstrom": [[7.958, 3.794, 7.397], [6.181, 8.541, 9.775], [5.118, 6.359, 5.096], [9.864, 5.05, 5.846], [2.878, 9.738, 9.281], [0.822, 2.847, 9.542], [3.157, 4.775, 10.592], [7.736, 0.627, 9.811], [9.252, 0.925, 7.548], [0.346, 1.408, 5.415], [4.676, 4.384, 11.19], [6.62, 9.999, 7.41], [1.799, 3.466, 8.359], [5.679, 4.941, 7.185], [5.818, 0.955, 5.238], [10.479, 7.382, 13.257], [1.825, 1.175, 6.092], [5.78, 8.183, 11.328], [1.164, 7.209, 6.303], [4.845, 2.131, 5.788], [5.746, 4.946, 5.553], [6.458, 3.826, 9.422], [6.372, 2.438, 11.524], [1.703, 10.051, 6.098], [0.926, 1.336, 10.203], [4.779, 7.002, 11.553], [8.065, 6.472, 11.623], [7.207, 5.092, 11.664], [5.318, 7.782, 7.426], [0.31, 5.913, 6.877], [3.46, 8.271, 5.752], [2.3, 4.244, 11.823], [8.858, 8.914, 8.577], [5.643, 9.071, 8.36], [2.645, 8.868, 10.647], [2.117, 8.838, 8.177], [7.311, 4.863, 5.088], [4.976, 3.59, 5.036], [1.847, 2.175, 7.38], [2.095, 8.552, 6.578], [9.499, 7.531, 9.148], [9.875, 8.867, 13.056], [8.949, 2.633, 11.013], [9.296, 1.217, 5.918], [9.4, 6.291, 12.59], [3.139, 3.887, 9.193], [4.357, 10.012, 8.677], [9.771, 6.56, 7.903], [8.494, 6.698, 10.094], [6.4, 3.652, 7.869], [5.002, 7.804, 5.826], [8.697, 2.614, 5.342], [0.353, 7.721, 10.017], [8.28, 0.032, 5.369], [10.331, 0.243, 9.756], [7.957, 0.578, 12.469], [2.575, 6.242, 10.167], [8.961, 0.05, 8.894], [7.823, 1.558, 11.201], [1.394, 7.269, 12.368], [6.719, 10.214, 5.773], [3.318, 1.574, 5.515], [5.481, 2.404, 7.298], [1.202, 1.386, 11.774], [4.862, 9.634, 13.638], [8.514, 4.124, 5.9], [2.373, 0.732, 9.615], [6.064, 8.851, 5.148], [6.248, 3.989, 10.98], [7.236, 7.786, 12.099], [1.253, 4.799, 7.61], [1.758, 7.502, 10.773], [6.594, 2.319, 21.894], [1.178, 9.322, 19.376], [8.059, 2.316, 23.287], [8.588, 8.824, 15.771], [2.962, 1.544, 16.163], [1.341, 5.819, 21.898], [1.342, 9.324, 21.894], [1.344, 2.322, 21.904], [9.317, 9.332, 21.696], [4.106, 7.573, 23.653], [7.529, 2.518, 19.158], [6.292, 9.844, 14.456], [2.888, 0.158, 19.447], [6.912, 4.065, 23.716], [4.069, 9.333, 21.698], [9.445, 0.429, 16.87], [5.559, 9.603, 17.921], [4.104, 4.071, 23.664], [5.482, 7.567, 22.188], [8.064, 5.816, 23.286], [8.61, 0.225, 18.776], [1.667, 7.572, 23.706], [9.32, 2.32, 21.705], [5.476, 0.569, 22.186], [6.269, 4.078, 18.424], [7.652, 5.172, 19.185], [6.747, 3.761, 16.377], [10.726, 0.572, 22.189], [5.428, 0.575, 20.093], [8.359, 9.891, 13.989], [1.091, 4.17, 18.24], [6.917, 7.567, 23.712], [4.005, 6.046, 19.522], [6.722, 0.736, 18.422], [8.064, 9.321, 23.283], [4.406, 9.274, 19.538], [10.287, 4.004, 19.856], [5.31, 7.556, 20.096], [2.814, 5.819, 23.283], [6.591, 9.318, 21.898], [2.812, 2.32, 23.292], [9.351, 4.071, 23.66], [9.761, 0.513, 14.864], [1.66, 0.569, 23.715], [8.521, 6.025, 15.822], [2.863, 8.045, 19.127], [10.672, 7.699, 20.061], [7.513, 0.894, 16.546], [9.351, 0.569, 23.661], [10.777, 0.55, 20.088], [4.916, 4.046, 19.975], [9.29, 6.184, 19.44], [6.908, 0.569, 23.712], [0.316, 9.298, 17.488], [4.102, 0.572, 23.66], [1.663, 4.073, 23.718], [10.729, 7.572, 22.184], [9.445, 2.054, 19.567], [9.87, 7.533, 16.672], [10.728, 4.069, 22.192], [2.247, 5.376, 19.146], [9.318, 5.822, 21.7], [9.356, 7.573, 23.654], [4.071, 5.817, 21.7], [2.813, 9.324, 23.282], [4.069, 2.324, 21.706], [5.476, 4.066, 22.191], [5.176, 2.176, 17.99], [6.593, 5.815, 21.901], [3.843, 2.034, 19.565], [8.531, 7.541, 18.161], [10.172, 2.163, 17.643], [8.247, 3.813, 13.953], [6.129, 5.806, 14.463], [1.281, 2.473, 14.168], [6.401, 7.809, 16.6], [2.516, 2.965, 15.298], [-0.053, 3.61, 12.413], [3.98, 0.514, 13.709], [2.28, 2.711, 18.762], [10.416, 5.852, 17.772], [5.486, 1.61, 15.461], [3.713, 1.988, 11.84], [1.867, 4.298, 16.296], [5.282, 9.563, 12.035], [0.351, 7.138, 14.793], [3.971, 3.494, 14.408], [5.108, 5.704, 17.892], [3.828, 6.153, 13.513], [4.067, 8.393, 14.247], [7.45, 4.833, 15.103], [1.424, -0.066, 13.754]]}, "run_times": ["melt and quench of 2 cells with the learned potential PET-MAD, 64 runs (164 atoms): 2,013 to 4,847 s each on 4 vCPUs (AMD EPYC, Intel Xeon).", "r²SCAN relaxation, 128 runs (164 atoms): 104 to 1,006 s each on 16 vCPUs (AMD EPYC, Intel Xeon).", "HSE06 single point, 4 runs (164 atoms): 482 to 941 s each on 16 vCPUs (AMD EPYC, Intel Xeon)."]}